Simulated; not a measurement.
{"formula": "Ba2PtCu", "space_group": "R3m", "property": "relaxed structure and formation energy", "method": {"name": "r²SCAN+rVV10", "program": "our DFT code", "known_error": "On layered crystals in our tests, it missed measured formation enthalpies by 0.08 eV per atom and volumes by 1.9% on average. Its competing phases and elements may have used one too. Put on one zero, their energies agreed within 0.13 meV per atom in nine of ten, but about one magnetic run in fifty ended in another state."}, "notes": ["A learned potential took the relaxation's first steps, and DFT finished it. No distortion of lower symmetry was looked for, except any that an order of spins or orbitals brings, so the crystal may be unstable against one.", "The values with spin–orbit coupling rest on a further run, with no atom moved. All the others leave it out. In our tests on six compounds, our DFT code and VASP differed by 0.01 eV per atom on average in the coupling's effect on the formation energy.", "The hull is built from a list of measured and predicted phases of these elements, in the same method. Most of those were relaxed by a learned potential and then loosely by DFT, which in a few left the potential's cell as it was.", "In our tests the cohesive energies of 22 transition metals missed by 0.4 eV per atom on average, and a compound carries its elements' errors in proportion.", "The states at the Fermi level are averaged over about 0.1 eV.", "A label such as Ba1 counts that element's sites, in the structure's order.", "The formation energy is relative to bcc Ba, fcc Pt and fcc Cu.", "Our list of phases has no other structure of this formula, so none was compared."], "caution": "Some of these results are doubtful; see the notes after them.", "values": {"formation_energy_eV_per_atom": -0.45, "energy_above_hull_meV_per_atom": 51, "cohesive_energy_eV_per_atom": 4.13, "band_gap_eV": 0.0, "states_at_fermi_level_per_eV_per_atom": 0.98, "unenhanced_sommerfeld_coefficient_mJ_per_K2_per_mol_of_atoms": 2.32, "density_g_per_cm3": 6.17, "volume_Å3_per_atom": 35.9, "magnetic_order": "none", "list_of_orders": [{"order": "parallel spins", "energy_meV_per_magnetic_atom": -10.1}, {"order": "no moments", "energy_meV_per_magnetic_atom": 0}], "formation_energy_with_spin_orbit_eV_per_atom": -0.428, "band_gap_with_spin_orbit_eV": 0.0, "states_at_fermi_level_with_spin_orbit_per_eV_per_atom": 0.96, "dimensions_of_bonding": 2, "is_polar": true, "nearest_neighbours_Å": {"Pt–Cu": 2.58, "Ba–Cu": 3.27, "Ba–Pt": 3.27}, "neighbours": {"Ba1": "3 Pt at 3.27 Å and 3 Cu at 3.27 Å", "Ba2": "3 Cu at 3.27 Å and 3 Pt at 3.27 Å", "Pt": "3 Cu at 2.58 Å and 6 Ba at 3.27 Å", "Cu": "3 Pt at 2.58 Å and 6 Ba at 3.27 Å"}, "lowest_mixture_of_other_formulas": [{"formula": "Ba2Pt", "space_group": "R-3m", "share_of_atoms": 0.75, "formation_energy_eV_per_atom": -0.668, "structure_is_from": "Alexandria"}, {"formula": "Cu", "share_of_atoms": 0.25}], "energy_above_that_mixture_meV_per_atom": 51}, "structure": {"cell": {"a": 4.465, "c": 24.947}, "sites": [["Ba", "3a", 0, 0, 0], ["Ba", "3a", 0, 0, 0.1615], ["Pt", "3a", 0, 0, 0.4139], ["Cu", "3a", 0, 0, 0.7475]], "relaxed_in": "r²SCAN+rVV10", "before_relaxation": {"source": "a calculated one from the Alexandria database", "space_group": "R3m", "cell": {"a": 4.545, "c": 25.092}, "sites": [["Ba", "3a", 0, 0, 0], ["Ba", "3a", 0, 0, 0.1615], ["Pt", "3a", 0, 0, 0.414], ["Cu", "3a", 0, 0, 0.7475]]}}, "notes_on_the_results": {"notes": ["The strongest bonds, judged by their lengths, form layers, and the shortest contact between those is Ba–Ba at 5.00 Å.", "The relaxed crystal is itself among the listed phases, one from Alexandria.", "This is the lowest state found from two collinear starts. The list's distances and energies, per Pt, are from rougher runs with fewer k-points, on the structure relaxed from parallel spins. With the two compared states relaxed and with the full k-points, none of them keeps its moments."]}, "run_times": {"relaxation_and_ground_state": ["The learned potential PET-MAD, first guess at the structure, which DFT may not use (4 atoms): 15 s on 4 vCPUs (AMD EPYC).", "Our DFT code, r²SCAN+rVV10 single point, 4 runs (4 atoms): from 11 s (64 k-points, spin-polarised) to 23 s (256 k-points, spin-polarised, light settings) on 4 vCPUs (AMD EPYC), summing to 60 s.", "Our DFT code, r²SCAN+rVV10 relaxation, 3 runs (4 atoms, 4 steps): from 22 s (1,728 k-points) to 66 s (1,728 k-points, spin-polarised) on 16 vCPUs (AMD EPYC), summing to 1.9 min.", "Our DFT code, r²SCAN+rVV10 single point with band energies (4 atoms, 392 k-points, bands at 180 k-points): 37 s on 4 vCPUs (AMD EPYC).", "Our DFT code, r²SCAN+rVV10 single point with density of states (4 atoms, 1,323 k-points): 9 s on 16 vCPUs (AMD EPYC).", "Our DFT code, r²SCAN+rVV10+SOC single point with density of states (4 atoms, 1,323 k-points): 25 s on 16 vCPUs (AMD EPYC).", "Together these used 46 vCPU-minutes."]}}